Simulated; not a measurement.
{"formula": "KPuBr5", "space_group": "C2/c", "property": "relaxed structure and formation energy", "method": {"name": "r²SCAN+U (U = 1 eV on Pu)", "program": "dft", "known_error": "On 18 oxides and halides of Np and Pu in our tests, each left out of the fit of its elements' energies, it missed measured formation enthalpies by 0.04 eV per atom on average, but, partly against estimated enthalpies, it put some halides 0.05 to 0.27 too low."}, "notes": ["A learned potential took the relaxation's first steps, and DFT finished it. No distortion of lower symmetry was looked for, except any that an order of spins or orbitals brings, so the crystal may be unstable against one.", "The values with spin–orbit coupling rest on a further run, with no atom moved and the spins started along c. All the others leave it out.", "The hull is built from a list of measured and predicted phases of these elements, in the same method. Most of those were relaxed by a learned potential and then loosely by DFT, which in a few left the potential's cell as it was.", "The energies of the metals with a U, and of O₂, F₂ and Cl₂, each have a shift that is fitted to measured formation enthalpies.", "The density takes Pu's mass number as 244.", "A label such as Br1 counts that element's sites, in the structure's order.", "The formation energy is relative to bcc K, Pu's fitted energy and solid Br₂.", "Our list of phases has no other structure of this formula, so none was compared.", "The moments on plutonium are the spins alone, without the orbital moment, which opposes the spin and is usually as large or larger. The real moments on plutonium, and their order, may be quite different, or they may vanish.", "Plutonium has no stable isotope, so this crystal is radioactive.", "The formation energy isn't corrected for spin–orbit coupling.", "In our tests on NpO₂ and PuO₂, the gap in r²SCAN+U was 0.9 to 1.4 eV too narrow (against the measured gaps in McCleskey et al., J. Appl. Phys. 113, 013515, 2013).", "r²SCAN+U can choose the wrong magnetic order, or give one to a crystal that really has none."], "caution": "Some of these results are doubtful; see the notes after them.", "structure": {"cell": {"a": 12.586, "b": 8.595, "c": 11.21, "beta": 114.33}, "sites": [["K", "4e", 0, 0.4712, 0.25], ["Pu", "4a", 0, 0, 0], ["Br", "4e", 0, 0.0758, 0.25], ["Br", "8f", 0.0865, 0.294, 0.0076], ["Br", "8f", 0.2154, 0.1237, 0.6216]], "relaxed_in": "r²SCAN+U (U = 1 eV on Pu)", "before_relaxation": {"source": "a calculated one from the Alexandria database", "space_group": "C2/c", "cell": {"a": 12.891, "b": 8.737, "c": 11.231, "beta": 114.11}, "sites": [["K", "4e", 0, 0.4658, 0.25], ["Pu", "4a", 0, 0, 0], ["Br", "4e", 0, 0.0683, 0.25], ["Br", "8f", 0.081, 0.2918, 0.0044], ["Br", "8f", 0.2143, 0.1091, 0.6197]]}}, "values": {"formation_energy_eV_per_atom": -1.679, "energy_above_hull_meV_per_atom": 58, "band_gap_eV": 1.03, "gap_is_direct": true, "least_direct_gap_eV": 1.03, "density_g_per_cm3": 4.1, "volume_Å3_per_atom": 39.46, "magnetic_order": "ferromagnetic", "kind_of_order_is_decided_in_this_method": true, "net_moment_μB_per_formula_unit": 4.0, "band_gap_with_spin_orbit_eV": 1.0, "dimensions_of_bonding": 3, "is_polar": false, "nearest_neighbours_Å": {"Pu–Br": 2.7, "K–Br": 3.32}, "neighbours": {"K": "7 Br at 3.32 to 3.65 Å", "Pu": "6 Br (2 at 2.70, 2 at 2.74 and 2 at 2.88 Å) [PuBr₆ octahedron, angles 85 to 95°]", "Br1": "2 Pu at 2.88 Å (154° apart) and 1 K at 3.40 Å", "Br2": "1 Pu at 2.74 Å and 2 K at 3.32 and 3.65 Å", "Br3": "1 Pu at 2.70 Å and 1 K at 3.36 Å"}, "lowest_mixture_of_other_formulas": [{"formula": "K2PuBr6", "space_group": "P2_1/c", "share_of_atoms": 0.643, "formation_energy_eV_per_atom": -1.82, "structure_is_from": "Alexandria"}, {"formula": "PuBr3", "space_group": "C2/m", "share_of_atoms": 0.286, "formation_energy_eV_per_atom": -1.983, "structure_is_from": "the Materials Project"}, {"formula": "Br2", "share_of_atoms": 0.071}], "energy_above_that_mixture_meV_per_atom": 58}, "notes_on_the_results": {"notes": ["Through its 6 Br, Pu shares corners with 2 Pu (Pu–Br–Pu 154°). That count leaves out K.", "Occupations of the f shells' natural orbitals, out of 1 for each spin, with U = 1 eV on Pu: Pu, majority 0.99 × 4, 0.29, 0.21, 0.08 and minority 0.13, 0.11, 0.07, 0.04, 0.03 × 2, 0.00. These 5f orbitals are found without spin–orbit coupling, which would mix them, so the real states are combinations of them.", "The electrons with a U may settle in several states, and this is the lowest that a search found in this cell.", "The band gap is direct, at a point near k = (0.37, 0.29, 0.03). Both edges of the gap belong to the majority spin. The conduction bands are as low at the zone-boundary point k = (1, 0, 0), to within 0.01 eV. Here k is in the reciprocal axes of the conventional cell."]}, "run_times": {"relaxation_and_ground_state": ["The learned potential PET-OMat, first guess at the structure, which DFT may not use (14 atoms): 10 s on 4 vCPUs (AMD EPYC).", "r²SCAN+U single point, 10 runs (14 atoms, spin-polarised): from 37 s (15 k-points, light settings) to 5.0 min (18 k-points) on 4 vCPUs (Intel Xeon), summing to 17 min.", "r²SCAN+U single point, 5 runs (28 atoms, spin-polarised, light settings): from 38 s (8 k-points) to 1.8 min (9 k-points) on 16 vCPUs (Intel Xeon), summing to 5.5 min.", "r²SCAN+U search for the lowest filling of the orbitals, 2 runs (14 atoms, 9 k-points, spin-polarised, light settings): 54 s to 3.8 min each on 4 vCPUs (Intel Xeon).", "r²SCAN+U relaxation, 5 runs (spin-polarised): from 1.8 min (14 atoms, 75 k-points, 2 steps) to 16 min (28 atoms, 60 k-points, 2 steps) on 16 vCPUs (Intel Xeon), summing to 43 min.", "r²SCAN+U single point with band energies, 4 runs (14 atoms, spin-polarised): from 27 s (15 k-points, bands at 13 k-points) to 2.7 min (120 k-points, bands at 64 k-points) on 16 vCPUs (Intel Xeon), summing to 6.1 min.", "r²SCAN+U+SOC single point with band energies (14 atoms, 15 k-points, bands at 13 k-points): 3.2 min on 16 vCPUs (Intel Xeon).", "Together these used 17 vCPU-hours."]}}